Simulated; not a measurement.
{"material": "amorphous Zn₇₉Sn₂₁ oxide", "nominal_atomic_percent": {"O": 54.75, "Sn": 9.5, "Zn": 35.75}, "how_its_cells_were_made": "The learned potential PET-MAD-S 1.6 cooled 6 melts of about 100 atoms (starting temperature 2900 to 3400 K) at 63 to 220 K/ps, with its pressure corrected to DFT's, to 45% of their starting temperature, and then to 300 K in a few ps. VASP, in r²SCAN+rVV10 without spin, then relaxed each glass's atoms and volume at 0 K. Springs kept the hot anions from pairing. So fast a quench leaves more disorder than a real glass has, and the composition may really crystallise or unmix.", "cells": 6, "density": {"method": "The volume that VASP's r²SCAN+rVV10 gave after the learned potential's quench.", "known_error": "It was 4% from the measured density (root mean square) in 45 oxide glasses and dense films.", "g_per_cm3": 5.86}, "thermal_conductivity": {"method": "Calculated by the harmonic theory of Allen and Feldman, in r²SCAN+rVV10 without spin, by our plane-wave PAW DFT code. That relaxed each cell's atoms again at its volume, to 0.003 eV/Å, and found its force constants by perturbation theory, at 500 eV and Γ. They were interpolated to 4×4×4 wavevectors, with the long-ranged forces of the Born charges. A mode's diffusivity sums its couplings to the others by the heat flux, and we gave that sum's delta function a Gaussian's standard deviation of 0.92 to 0.99 meV, which is four spacings of the lower half of the modes. The modes have Bose–Einstein statistics, and the structure is frozen at every temperature. Anharmonicity, the long free paths of sound waves, any electrons' heat and a film's interfaces are left out.", "known_error": "It usually reads low, and it failed its check on films. For about 55 bulk oxide glasses at room temperature, it gave a median 0.8 of the measured value, and 0.65 to 1.1 for eight in ten. About a quarter of those were measured as diffusivities, which we multiplied by our own heat capacities. For 19 oxide and nitride films the median was 0.8 too, but that range was 0.5 to 1.6, and it predicted the changes between one laboratory's films no better than assuming none. In–Zn and In–Ga–Zn oxides read 0.45 to 0.75, and no oxide of Hf or Zr could be checked. Other temperatures are nearly unchecked, and the cold values can be much lower still, as Si₃N₄'s was at 100 K.", "numerical_tests": "In tests on three to fourteen oxide cells each, other k-points, a higher cutoff or HSE06 moved the value at 300 K by under 2%. Twice the atoms moved Al₂O₃'s by 2%, and SiO₂'s by −1 ± 8%. VASP's force constants, with our own sum, agreed within 3% in two cells.", "cautions": ["Some of these results are doubtful; see the notes after them."], "at_300_k_w_per_m_k": 0.778, "its_standard_error_over_the_cells": 0.01, "by_cell_at_300_k_w_per_m_k": {"1": 0.837, "2": 0.754, "3": 0.771, "4": 0.772, "5": 0.746, "6": 0.785}, "thermal_diffusivity_at_300_k_mm2_per_s": 0.291, "by_temperature_w_per_m_k": {"100 K": 0.458, "150 K": 0.589, "200 K": 0.677, "250 K": 0.737, "300 K": 0.778, "400 K": 0.827, "500 K": 0.853, "600 K": 0.869}, "notes_on_the_results": {"cautions": ["In cells 1 and 5, the Bragg reflections are near or over our limit for a glass, so there may be some crystalline order."]}}, "minimum_thermal_conductivity": {"method": "Cahill and Pohl's formula, for comparison, with the speeds of sound from Voigt's averages of VASP's r²SCAN+rVV10 elastic constants. For those a learned potential proposed how the ions follow a strain.", "known_error": "For about 75 oxides and nitrides, the value at 300 K was a median 1.0 times the measured one, and 0.7 to 1.6 for eight in ten. Such cells' Young's moduli average about a fifth under the measured ones, so the speeds are probably a tenth low.", "longitudinal_and_transverse_speeds_km_per_s": [5.07, 2.48], "at_300_k_w_per_m_k": 0.93, "at_high_temperature_w_per_m_k": 1.0}, "thermodynamics": {"method": "Our harmonic sums over the same r²SCAN+rVV10 modes of our DFT code, at constant volume.", "known_error": "They weren't checked against measurements. They leave out anharmonicity, expansion, the glass transition and the configurational entropy.", "heat_capacity_j_per_g_k": {"100 K": 0.213, "150 K": 0.304, "200 K": 0.372, "250 K": 0.421, "300 K": 0.456, "400 K": 0.5, "500 K": 0.524, "600 K": 0.538}, "vibrational_entropy_at_300_k_j_per_k_and_mole_of_atoms": 22.7, "zero_point_energy_mev_per_atom": 60.2}, "vibrations": {"method": "Our sums over the same harmonic r²SCAN+rVV10 modes and Allen–Feldman diffusivities of our DFT code, with the cells pooled. A participation ratio is 1 where all atoms share a mode's energy equally.", "known_error": "They weren't checked against measurements. In four cells of various glasses, VASP's wavenumbers agreed within about 5 cm⁻¹ (root mean square). So small a cell describes the lowest band poorly, and overstates a localised mode's participation ratio.", "columns": ["per cent of the modes", "their mean diffusivity in mm²/s", "per cent of the conductivity at 300 K", "their mean participation ratio at Γ", "per cent of the infrared intensity at Γ, by the Born charges of every cell"], "by_wavenumber_per_cm": {"0 to 50": [1.9, 0.836, 6.8, 0.14, 0.3], "50 to 100": [10.6, 0.417, 18.9, 0.31, 1.1], "100 to 150": [13.8, 0.372, 21.6, 0.34, 2.0], "150 to 200": [9.7, 0.347, 13.8, 0.38, 3.2], "200 to 250": [8.3, 0.279, 9.1, 0.38, 4.6], "250 to 300": [7.2, 0.186, 5.1, 0.35, 7.5], "300 to 350": [5.8, 0.161, 3.3, 0.25, 12.4], "350 to 400": [5.9, 0.188, 3.7, 0.22, 16.4], "400 to 450": [6.5, 0.216, 4.4, 0.23, 16.6], "450 to 500": [6.5, 0.226, 4.2, 0.25, 13.0], "500 to 550": [6.5, 0.225, 3.9, 0.23, 8.4], "550 to 600": [6.5, 0.192, 3.0, 0.21, 6.3], "600 to 650": [5.4, 0.144, 1.7, 0.16, 3.8], "650 to 700": [3.6, 0.096, 0.7, 0.09, 2.9], "700 to 750": [1.6, 0.046, 0.1, 0.04, 1.5], "750 to 800": [0.2, 0.018, 0.0, 0.02, 0.1], "800 to 850": [0.1, 0.007, 0.0, 0.01, 0.1]}}, "dielectric_response": {"method": "Perturbation theory in r²SCAN+rVV10 by our DFT code, on a shifted 2×2×2 mesh, with the ions' part from the harmonic modes at Γ. One soft mode can dominate that part in a cell, so these are medians over every cell.", "known_error": "These weren't themselves checked against measurements. In 356 oxide cells both constants were a median 2% above those of a method in VASP, whose static constant erred by about 25% against measured oxides. That one was 1.6 to 1.8 times too high for five of nine films with much La or Zr, and only 0.4 to 0.6 of the four highest measured constants, those of Nb₂O₅, SrTa₂O₆, LaLuO₃ and a bismuth borate.", "electronic_dielectric_constant": 4.27, "static_dielectric_constant": 14.0, "mean_born_charges_e": {"O": -2.05, "Sn": 3.87, "Zn": 2.12}}, "notes_on_the_results": {"remarks": ["2 of the 6 melts showed Bragg peaks at first, and ended amorphous only when cooled again, faster."]}, "run_times": ["r²SCAN+rVV10 relaxation, perturbation theory with a field and Allen–Feldman sums in our DFT code, 6 runs (97 to 102 atoms): 486 to 671 s each on 16 vCPUs (AMD EPYC)."]}